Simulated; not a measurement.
{"material": "amorphous Ge₅S₈₁Te₁₄", "nominal_atomic_percent": {"Ge": 5.0, "S": 81.0, "Te": 14.0}, "how_its_cells_were_made": "A learned potential (a NEP) cooled 6 melts of about 100 atoms (starting temperature 1200 K) at 0.7 K/ps, under 0.3 GPa, and another, PET-MAD, annealed them. VASP, in r²SCAN+rVV10 without spin, then relaxed each glass's atoms and volume at 0 K. The melts were cooled under a load, which was chosen to bring six trial glasses near their measured densities. So fast a quench leaves more disorder than a real glass has, and the composition may really crystallise or unmix.", "cells": 5, "density": {"method": "The volume that VASP's r²SCAN+rVV10 gave after the learned potential's quench.", "known_error": "It was about 4% under the measured density in 32 chalcogenide glasses and films.", "g_per_cm3": 2.8}, "thermal_conductivity": {"method": "Calculated by the harmonic theory of Allen and Feldman, in r²SCAN+rVV10 without spin, by our plane-wave PAW DFT code. That relaxed each cell's atoms again at its volume, to 0.003 eV/Å, and found its force constants by perturbation theory, at 300 eV and Γ. They were interpolated to 4×4×4 wavevectors, with the long-ranged forces of the Born charges. Those forces are left out in cells 2 and 4, where the filled and empty levels at that k-point, which may be a defect's, lie within 0.5 eV, and the levels there are smeared by 0.05 eV. A mode's diffusivity sums its couplings to the others by the heat flux, and we gave that sum's delta function a Gaussian's standard deviation of 0.54 to 0.56 meV, which is four spacings of the lower half of the modes. The modes have Bose–Einstein statistics, and the structure is frozen at every temperature. Anharmonicity, the long free paths of sound waves, any electrons' heat and a film's interfaces are left out.", "known_error": "It usually reads low, and it failed its check on changes. For about 35 chalcogenide glasses and films at room temperature, it gave a median of about 0.75 of the measured value, and 0.6 to 1.15 for eight in ten. Most bulk selenides read about 0.7, as did Ge₂Sb₂Te₅, the best-measured film, while one laboratory's films and two Te-rich glasses mostly read high. It followed the changes among bulk Ge–Ga–Se glasses, but among like tellurides it did worse than assuming none. Other temperatures are unchecked, and many such glasses soften or crystallise below 600 K.", "numerical_tests": "In tests on about ten chalcogenide cells, another k-point moved the value at 300 K by up to 4%, and the recommended 500 eV by about 1% at most. Leaving out the Born charges' forces lowered it by 2 to 6%. VASP's force constants, with our own sum, gave 7% more in one cell. Twice the atoms moved GeSe₂'s by −1 ± 3%.", "cautions": ["Some of these results are doubtful; see the notes after them."], "at_300_k_w_per_m_k": 0.156, "its_standard_error_over_the_cells": 0.003, "by_cell_at_300_k_w_per_m_k": {"1": 0.151, "2": 0.148, "3": 0.166, "4": 0.158, "5": 0.158}, "thermal_diffusivity_at_300_k_mm2_per_s": 0.119, "by_temperature_w_per_m_k": {"100 K": 0.14, "150 K": 0.149, "200 K": 0.153, "250 K": 0.155, "300 K": 0.156, "400 K": 0.158, "500 K": 0.158, "600 K": 0.158}, "notes_on_the_results": {"cautions": ["In cells 1, 3 and 5, some interpolated modes away from Γ are imaginary, and are left out."]}}, "minimum_thermal_conductivity": {"method": "Cahill and Pohl's formula, for comparison, with the speeds of sound from Voigt's averages of VASP's r²SCAN+rVV10 elastic constants. For those a learned potential proposed how the ions follow a strain.", "known_error": "It reads high. For about 35 chalcogenides, the value at 300 K was a median 1.3 times the measured one, and 1.1 to 2.1 for eight in ten. Such cells' Young's moduli average about 14% under the measured ones, so the speeds are probably a little low.", "longitudinal_and_transverse_speeds_km_per_s": [2.35, 1.2], "at_300_k_w_per_m_k": 0.28, "at_high_temperature_w_per_m_k": 0.29}, "thermodynamics": {"method": "Our harmonic sums over the same r²SCAN+rVV10 modes of our DFT code, at constant volume.", "known_error": "They weren't checked against measurements. They leave out anharmonicity, expansion, the glass transition and the configurational entropy.", "heat_capacity_j_per_g_k": {"100 K": 0.296, "150 K": 0.371, "200 K": 0.419, "250 K": 0.449, "300 K": 0.469, "400 K": 0.491, "500 K": 0.503, "600 K": 0.509}, "vibrational_entropy_at_300_k_j_per_k_and_mole_of_atoms": 35.0, "zero_point_energy_mev_per_atom": 38.8}, "vibrations": {"method": "Our sums over the same harmonic r²SCAN+rVV10 modes and Allen–Feldman diffusivities of our DFT code, with the cells pooled. A participation ratio is 1 where all atoms share a mode's energy equally.", "known_error": "They weren't checked against measurements. In four cells of various glasses, VASP's wavenumbers agreed within about 5 cm⁻¹ (root mean square). So small a cell describes the lowest band poorly, and overstates a localised mode's participation ratio.", "columns": ["per cent of the modes", "their mean diffusivity in mm²/s", "per cent of the conductivity at 300 K", "their mean participation ratio at Γ", "per cent of the infrared intensity at Γ, by the Born charges of cells 1, 3 and 5"], "by_wavenumber_per_cm": {"0 to 50": [13.6, 0.34, 43.5, 0.37, 2.2], "50 to 100": [18.9, 0.191, 33.5, 0.42, 5.0], "100 to 150": [14.1, 0.106, 13.7, 0.33, 10.9], "150 to 200": [10.8, 0.057, 5.5, 0.21, 15.5], "200 to 250": [7.8, 0.029, 1.9, 0.12, 13.8], "250 to 300": [5.8, 0.012, 0.6, 0.06, 5.2], "300 to 350": [5.1, 0.007, 0.3, 0.05, 7.8], "350 to 400": [6.9, 0.011, 0.5, 0.07, 22.1], "400 to 450": [6.5, 0.006, 0.2, 0.06, 9.9], "450 to 500": [7.6, 0.003, 0.1, 0.04, 4.7], "500 to 550": [2.5, 0.003, 0.0, 0.03, 2.3], "550 to 600": [0.3, 0.0, 0.0, 0.02, 0.8]}}, "dielectric_response": {"method": "Perturbation theory in r²SCAN+rVV10 by our DFT code, on one shifted k-point, with the ions' part from the harmonic modes at Γ. One soft mode can dominate that part in a cell, so these are medians over cells 1, 3 and 5.", "known_error": "These weren't checked against measurements, and defect levels in a quenched cell's gap can inflate them. In 99 chalcogenide cells the electronic constant was a median 6% above that of a method in VASP, and the static one 9%.", "electronic_dielectric_constant": 6.49, "static_dielectric_constant": 10.1, "mean_born_charges_e": {"Ge": 2.72, "S": -0.38, "Te": 1.32}}, "notes_on_the_results": {"remarks": ["One melt gave no relaxation. The relaxation stalled."]}, "run_times": ["r²SCAN+rVV10 relaxation, perturbation theory with a field and Allen–Feldman sums in our DFT code, 3 runs (100 atoms): 585 to 606 s each on 16 vCPUs (AMD EPYC).", "r²SCAN+rVV10 relaxation, perturbation theory and Allen–Feldman sums in our DFT code, 2 runs (100 atoms): 494 to 546 s each on 16 vCPUs (AMD EPYC)."]}